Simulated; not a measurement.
{"subject": "A step of wet etching: the Si–O bond of SiF₃–OSi(OH)F₂, attacked in water by H₃O⁺ (hydrolysis), with 3 further water molecules", "context": "The cluster is a free molecule that stands for one site of SiO₂, with no lattice to hold it. The etchant is met in acid baths. Clusters and etchants are crossed systematically, so this needn't be a workable etch, and one step's rate isn't a film's etch rate.", "cluster_smiles": "O[Si](F)(F)[O:2][Si:1](F)(F)F", "etchant_smiles": "[OH3+:3]", "numbered_atoms": "1 is the centre, 2 leaves it, and 3 or an atom like it attacks. Protons on N, O, S and halogens are free to move, so the names are of the starting forms.", "total_charge": 1, "method": {"search": "A learned potential (OrbMol-v2), with a correction for the solvent that we fitted to DFT, searched at random for the complexes, intermediates and saddles, with protons passing directly or by way of the other molecules. It kept only paths on which the named etchant breaks the named bond, though a water may bind the centre too, and which leave the cluster's other bonds whole. So an attack by another of the molecules, on another bond or on a capping group may be faster. Most of that search ran on a quicker network that we taught to copy the potential, which then refined the lowest. All structures are closed shells, so no path by way of radicals, or of the solid's own electrons and holes, was searched.", "structures_and_vibrations": "B3LYP-D4 in PySCF, in a C-PCM continuum of water with SMD's radii (but at least 2 Å for metals), then converged the lowest candidates, followed each saddle downhill to both its ends by relaxations in short steps, and gave the vibrations, by differences of its forces. Its basis is def2-SVP on H to F, and def2-TZVP on heavier atoms without the main groups' f functions, with diffuse functions on N, chalcogens and halogens. Every structure, vibration and energy here is from DFT or beyond. ", "energies": "Final energies are single points by PySCF, in the def2-TZVPD basis with density fitting, in SMD's continuum of water at 25 °C, with SMD18's radii for Br and I and at least 2 Å for each metal. Elements past Kr have def2's scalar-relativistic core potentials, and there is no other relativity, no spin–orbit coupling and no counterpoise correction. The second continuum is C-PCM, with 1.2 times the van der Waals radii (1.32 Å for H, and at least 2.4 Å for metals) and no surface tensions. The values in a vacuum are on the same structures. There most ions with two or more negative charges don't bind their last electrons, which only the basis holds in. CCSD(T) is a composite estimate of its basis limit in a vacuum, with ωB97M-V's solvation energy added: Hartree–Fock in quadruple zeta, MP2's correlation extrapolated from triple and quadruple zeta (both by PySCF), and Psi4's DLPNO-CCSD(T) less its local MP2 in triple zeta, with its normal cut-offs, but for a tight one on pairs and looser ones on triples. The bases are jun-cc-pV(n+d)Z for H, B to F and Al to Cl, cc-pwCVnZ for the d block, and aug-cc-pwCVnZ less its highest diffuse shell for the heavier p block, with core potentials from Cu on. The d block's outer cores and the heavier p block's d shells are correlated, and other cores are frozen. On 14 small reactions of ours, the local approximation was 0.014 eV (0.6% of their mean size) from canonical CCSD(T) on average, and at most 0.04 eV (3%), and bound every complex a little too weakly.", "charges_and_bond_orders": "Charges, Wiberg's bond orders (both in intrinsic atomic orbitals) and frontier levels are ωB97M-V's in SMD. Atoms are numbered by their lines in that point's own structure, and angles are in degrees.", "free_energies": "A free energy adds to each method's energy the zero-point and thermal terms of a rigid rotor and harmonic oscillator, with Grimme's free-rotor entropy for soft modes, at 1 mol/L. Each state is the lowest arrangement that was found for it, with no symmetry number or entropy of conformers, so values are for one bond. Changes of conformer and of hydrogen bonds, the moves of protons away from an intermediate's centre or within the reactants' and products' complexes, and a metal's uptake of water are all taken to be fast.", "barriers_and_rates": "The barrier is the largest rise in free energy along the path, from the separate reactants, their complex, or any intermediate that is reached before that rise's top. B3LYP-D4, with estimated thermal terms, judges which minima off the path are so reached. But where such a minimum seemed deep enough to raise the barrier, and its way in lay within about 30 kJ/mol of that top, ωB97M-V at 25 °C settles it for all methods. Every method's barrier is along the path that is lowest by ωB97M-V, which needn't be its own lowest. Rates are Eyring's, with no tunnelling or recrossing. The continuum is that of pure water at 25 °C at every temperature, which is a rough stand-in for a hot or concentrated bath, and its own entropy is counted in the energy. Bringing molecules together costs a gas's entropy here, so a barrier from the separate reactants probably grows too fast with temperature, by roughly 15 kJ/mol in 100 K, and these rates give no reliable activation energy."}, "known_errors": "These calculations missed their check against measurements, in every method. On 31 measured rates of molecules in water, ωB97M-V's barriers are 13 kJ/mol (17%) off on average, which is over a hundredfold in rate. It orders 49 of 53 clearly different pairs of molecules' rates rightly, but its differences are about as far off as the measured ones are large. Against 19 etch rates of Si, Ge and their compounds, each taken as one site's barrier, it's 27 kJ/mol (30%) off, and orders only 16 of 21 clear pairs rightly, so it doesn't predict selectivities. Its 22 activation energies are 30 kJ/mol (51%) too low on average. No molecule tested an oxidation, fluoride's attack on Si, or any bond of Si or Ge but Si–O, and nothing tested HfO₂, ZrO₂, a low-k film or any III–V compound but AlN. For Si–O bonds, ωB97M-V's barriers are 13 kJ/mol (19%) too high on average for four methylsiloxanes with H₃O⁺ and OH⁻, but 30 (30%) too low against six etch rates of silica. H₃O⁺ has to stay beside the bond, and one of its own few waters attacks, so its barrier is probably higher than in a bath. Water's own path also runs in such a bath, so a barrier above water's doesn't mean that this etchant slows the step. In our own tests, three new searches in place of the one, with an earlier and less thorough way of following them up, moved 102 barriers by 4 kJ/mol (6%) on average, 13 of them by over 10, and by at most 26. Converging and vibrating the structures again in a triple-zeta basis on every atom moved 21 smaller cases' barriers by 1.2 kJ/mol (1.4%) on average, and by at most 4. The forces leave out the grid's response. Adding it, on a finer grid, moved 34 structures' free energies by 0.3 kJ/mol on average (0.4% of a typical barrier), and by at most 3.", "separate_reactants": {"about": "The zero of every level is the cluster alone at 1 mol/L, and the etchant together with its waters at 1 mol/L, each in the continuum.", "cluster": {"centre": "Si6", "centre's_charge": 2.18, "centre's_neighbours": [{"atoms": "Si6–O5", "group": "O(Si), which leaves", "length_ang": 1.583, "bond_order": 0.75, "charge": -1.03, "hydrogen_bonds_accepted": 0}, {"atoms": "Si6–F7", "group": "F", "length_ang": 1.579, "bond_order": 0.67, "charge": -0.56, "hydrogen_bonds_accepted": 0, "angle_from_the_leaving_atom": 111}, {"atoms": "Si6–F8", "group": "F", "length_ang": 1.579, "bond_order": 0.67, "charge": -0.56, "hydrogen_bonds_accepted": 0, "angle_from_the_leaving_atom": 111}, {"atoms": "Si6–F9", "group": "F", "length_ang": 1.579, "bond_order": 0.67, "charge": -0.56, "hydrogen_bonds_accepted": 0, "angle_from_the_leaving_atom": 111}], "highest_filled_eV": -12.873, "lowest_empty_eV": 0.439, "imaginary_modes_counted_as_real_per_cm": ["33i", "20i"]}, "etchant_with_its_waters": {"molecules": "H₃O⁺ + 3 H₂O", "highest_filled_eV": -12.24, "imaginary_modes_counted_as_real_per_cm": ["30i"]}}, "mechanism": "associative: the centre takes a new group, and the bond breaks afterwards", "lowest_path_found": [{"point": "the reactants' complex", "molecules": "Si₂HO₂F₅ + H₃O⁺ + 3 H₂O", "energy_without_thermal_terms_by_ωB97M-V_kJ_per_mol": -38.4, "centre": "Si6", "centre's_charge": 2.15, "centre's_neighbours": [{"atoms": "Si6–O5", "group": "O(Si), which leaves", "length_ang": 1.586, "bond_order": 0.75, "charge": -1.02, "hydrogen_bonds_accepted": 0}, {"atoms": "Si6–F7", "group": "F", "length_ang": 1.579, "bond_order": 0.67, "charge": -0.56, "hydrogen_bonds_accepted": 0, "angle_from_the_leaving_atom": 113}, {"atoms": "Si6–F8", "group": "F", "length_ang": 1.58, "bond_order": 0.67, "charge": -0.56, "hydrogen_bonds_accepted": 0, "angle_from_the_leaving_atom": 114}, {"atoms": "Si6–F9", "group": "F", "length_ang": 1.588, "bond_order": 0.66, "charge": -0.57, "hydrogen_bonds_accepted": 0, "angle_from_the_leaving_atom": 109}]}, {"point": "saddle 1", "what": "Between the two ends of its descents, Si6–O12 forms.", "unstable_mode_per_cm": "123i", "that_mode_mostly_changes": ["Si6–O12"], "free_energy_at_25_C_kJ_per_mol": {"ωB97M-V": 52.2, "r²SCAN-D4": 48.5, "ωB97M-V in C-PCM": 70.9}, "energy_without_thermal_terms_by_ωB97M-V_kJ_per_mol": -29.7, "centre": "Si6", "centre's_charge": 2.1, "centre's_neighbours": [{"atoms": "Si6–O5", "group": "O(Si), which leaves", "length_ang": 1.605, "bond_order": 0.71, "charge": -1.02, "hydrogen_bonds_accepted": 0}, {"atoms": "Si6–F7", "group": "F", "length_ang": 1.593, "bond_order": 0.65, "charge": -0.57, "hydrogen_bonds_accepted": 0, "angle_from_the_leaving_atom": 117}, {"atoms": "Si6–F8", "group": "F", "length_ang": 1.618, "bond_order": 0.61, "charge": -0.59, "hydrogen_bonds_accepted": 0, "angle_from_the_leaving_atom": 101}, {"atoms": "Si6–F9", "group": "F", "length_ang": 1.593, "bond_order": 0.65, "charge": -0.57, "hydrogen_bonds_accepted": 0, "angle_from_the_leaving_atom": 120}, {"atoms": "Si6–O12", "group": "OH₂", "length_ang": 2.277, "bond_order": 0.22, "charge": -0.7, "hydrogen_bonds_accepted": 1, "angle_from_the_leaving_atom": 82}]}, {"point": "intermediate 1", "what": "an adduct", "molecules": "Si₂H₃O₃F₅ + H₃O⁺ + 2 H₂O", "free_energy_at_25_C_kJ_per_mol": {"ωB97M-V": 40.0, "PBE0-D3(BJ)": 40.2, "r²SCAN-D4": 37.6, "LC-ωPBE-D3(BJ)": 41.0, "ωB97M-V in C-PCM": 57.3}, "energy_without_thermal_terms_by_ωB97M-V_kJ_per_mol": -44.7, "centre": "Si6", "centre's_charge": 2.07, "centre's_neighbours": [{"atoms": "Si6–O5", "group": "O(Si), which leaves", "length_ang": 1.643, "bond_order": 0.65, "charge": -1.03, "hydrogen_bonds_accepted": 0}, {"atoms": "Si6–F7", "group": "F", "length_ang": 1.657, "bond_order": 0.57, "charge": -0.62, "hydrogen_bonds_accepted": 0, "angle_from_the_leaving_atom": 95}, {"atoms": "Si6–F8", "group": "F", "length_ang": 1.617, "bond_order": 0.62, "charge": -0.59, "hydrogen_bonds_accepted": 0, "angle_from_the_leaving_atom": 118}, {"atoms": "Si6–F9", "group": "F", "length_ang": 1.617, "bond_order": 0.62, "charge": -0.59, "hydrogen_bonds_accepted": 0, "angle_from_the_leaving_atom": 118}, {"atoms": "Si6–O12", "group": "OH₂", "length_ang": 1.872, "bond_order": 0.42, "charge": -0.7, "hydrogen_bonds_accepted": 0, "angle_from_the_leaving_atom": 89}]}, {"point": "saddle 2", "what": "Between the two ends of its descents, Si6–O5 breaks, H16 moves from O10 to O5 and H17 moves from O12 to O11.", "unstable_mode_per_cm": "547i", "that_mode_mostly_changes": ["O5–H16", "O10–H16"], "free_energy_at_25_C_kJ_per_mol": {"ωB97M-V": 71.4, "PBE0-D3(BJ)": 70.6, "r²SCAN-D4": 60.7, "ωB97M-V in C-PCM": 99.6}, "energy_without_thermal_terms_by_ωB97M-V_kJ_per_mol": 11.7, "centre": "Si6", "centre's_charge": 2.05, "centre's_neighbours": [{"atoms": "Si6–O5", "group": "O(Si), which leaves", "length_ang": 1.868, "bond_order": 0.42, "charge": -0.92, "hydrogen_bonds_accepted": 1}, {"atoms": "Si6–F7", "group": "F", "length_ang": 1.653, "bond_order": 0.57, "charge": -0.62, "hydrogen_bonds_accepted": 0, "angle_from_the_leaving_atom": 177}, {"atoms": "Si6–F8", "group": "F", "length_ang": 1.632, "bond_order": 0.59, "charge": -0.58, "hydrogen_bonds_accepted": 0, "angle_from_the_leaving_atom": 85}, {"atoms": "Si6–F9", "group": "F", "length_ang": 1.616, "bond_order": 0.62, "charge": -0.59, "hydrogen_bonds_accepted": 0, "angle_from_the_leaving_atom": 87}, {"atoms": "Si6–O12", "group": "OH", "length_ang": 1.655, "bond_order": 0.69, "charge": -0.83, "hydrogen_bonds_accepted": 1, "angle_from_the_leaving_atom": 88}], "other_changing_bonds": [{"atoms": "O5–H16", "length_ang": 1.212, "bond_order": 0.4}, {"atoms": "O10–H16", "length_ang": 1.208, "bond_order": 0.41}, {"atoms": "O11–H17", "length_ang": 1.105, "bond_order": 0.52}, {"atoms": "O12–H17", "length_ang": 1.337, "bond_order": 0.3}]}, {"point": "the products' complex", "molecules": "SiH₂O₂F₂ + SiHOF₃ + H₃O⁺ + 2 H₂O", "energy_without_thermal_terms_by_ωB97M-V_kJ_per_mol": -22.0, "centre": "Si6", "centre's_charge": 2.14, "centre's_neighbours": [{"atoms": "Si6–O5", "group": "OH(Si), which leaves", "length_ang": 3.371, "bond_order": 0, "charge": -0.92, "hydrogen_bonds_accepted": 0}, {"atoms": "Si6–F7", "group": "F", "length_ang": 1.584, "bond_order": 0.66, "charge": -0.57, "hydrogen_bonds_accepted": 0}, {"atoms": "Si6–F8", "group": "F", "length_ang": 1.586, "bond_order": 0.66, "charge": -0.56, "hydrogen_bonds_accepted": 0}, {"atoms": "Si6–F9", "group": "F", "length_ang": 1.584, "bond_order": 0.66, "charge": -0.57, "hydrogen_bonds_accepted": 0}, {"atoms": "Si6–O12", "group": "OH", "length_ang": 1.595, "bond_order": 0.81, "charge": -0.9, "hydrogen_bonds_accepted": 1}]}], "barrier": {"range_over_the_methods_kJ_per_mol": 38.9, "that_range_as_percent_of_ωB97M-V's_barrier": 54, "by_ωB97M-V_it_runs": "from the separate reactants to saddle 2", "its_parts_by_ωB97M-V_kJ_per_mol": {"energy_in_a_vacuum": 107.0, "the_continuum": -95.3, "zero_point_energy": -0.4, "thermal_enthalpy": -4.6, "minus_T_times_entropy": 64.7}, "the_same_rise_by_the_structures'_B3LYP-D4_kJ_per_mol": 66.4}, "rates": [{"celsius": 25, "barrier_by_ωB97M-V_kJ_per_mol": 71.4, "log10_of_the_rate_per_second_with_1_mol_per_L_of_etchant": {"ωB97M-V": 0.3, "PBE0-D3(BJ)": 0.4, "r²SCAN-D4": 2.2, "LC-ωPBE-D3(BJ)": 0.7, "ωB97M-V in C-PCM": -4.6}, "log10_of_the_dilute_rate_constant_from_the_separate_reactants_by_ωB97M-V_L_per_mol_s": 0.3}, {"celsius": 80, "barrier_by_ωB97M-V_kJ_per_mol": 83.0, "log10_of_the_rate_per_second_with_1_mol_per_L_of_etchant": {"ωB97M-V": 0.6, "PBE0-D3(BJ)": 0.7, "r²SCAN-D4": 2.2, "LC-ωPBE-D3(BJ)": 1.0, "ωB97M-V in C-PCM": -3.6}}, {"celsius": 160, "barrier_by_ωB97M-V_kJ_per_mol": 99.7, "log10_of_the_rate_per_second_with_1_mol_per_L_of_etchant": {"ωB97M-V": 0.9, "PBE0-D3(BJ)": 1.0, "r²SCAN-D4": 2.2, "LC-ωPBE-D3(BJ)": 1.2, "ωB97M-V in C-PCM": -2.5}}], "another_path": {"mechanism": "associative: the centre takes a new group, and the bond breaks afterwards", "points": ["the reactants' complex", "saddle 1", "intermediate 1", {"point": "saddle 3", "what": "Between the two ends of its descents, H15 moves from O10 to O13.", "unstable_mode_per_cm": "410i", "that_mode_mostly_changes": ["O13–H15", "O10–H15"], "free_energy_at_25_C_kJ_per_mol": {"ωB97M-V": 73.3, "PBE0-D3(BJ)": 71.9, "r²SCAN-D4": 64.4, "LC-ωPBE-D3(BJ)": 73.1, "ωB97M-V in C-PCM": 105.8}, "energy_without_thermal_terms_by_ωB97M-V_kJ_per_mol": -6.4, "centre": "Si6", "centre's_charge": 2.05, "centre's_neighbours": [{"atoms": "Si6–O5", "group": "O(Si), which leaves", "length_ang": 1.759, "bond_order": 0.52, "charge": -1.01, "hydrogen_bonds_accepted": 1}, {"atoms": "Si6–F7", "group": "F", "length_ang": 1.665, "bond_order": 0.56, "charge": -0.62, "hydrogen_bonds_accepted": 0, "angle_from_the_leaving_atom": 175}, {"atoms": "Si6–F8", "group": "F", "length_ang": 1.618, "bond_order": 0.62, "charge": -0.59, "hydrogen_bonds_accepted": 0, "angle_from_the_leaving_atom": 91}, {"atoms": "Si6–F9", "group": "F", "length_ang": 1.627, "bond_order": 0.61, "charge": -0.58, "hydrogen_bonds_accepted": 0, "angle_from_the_leaving_atom": 91}, {"atoms": "Si6–O10", "group": "OH₂", "length_ang": 1.724, "bond_order": 0.57, "charge": -0.74, "hydrogen_bonds_accepted": 0, "angle_from_the_leaving_atom": 87}], "other_changing_bonds": [{"atoms": "O10–H15", "length_ang": 1.159, "bond_order": 0.46}, {"atoms": "O13–H15", "length_ang": 1.267, "bond_order": 0.36}]}, {"point": "intermediate 2", "what": "an adduct", "molecules": "Si₂H₂O₃F₅⁻ + 2 H₃O⁺ + H₂O", "free_energy_at_25_C_kJ_per_mol": {"ωB97M-V": 49.8, "PBE0-D3(BJ)": 47.8, "r²SCAN-D4": 43.9, "ωB97M-V in C-PCM": 71.4}, "energy_without_thermal_terms_by_ωB97M-V_kJ_per_mol": -33.8, "centre": "Si6", "centre's_charge": 2.04, "centre's_neighbours": [{"atoms": "Si6–O5", "group": "O(Si), which leaves", "length_ang": 1.657, "bond_order": 0.64, "charge": -1.02, "hydrogen_bonds_accepted": 0}, {"atoms": "Si6–F7", "group": "F", "length_ang": 1.626, "bond_order": 0.61, "charge": -0.59, "hydrogen_bonds_accepted": 0, "angle_from_the_leaving_atom": 117}, {"atoms": "Si6–F8", "group": "F", "length_ang": 1.729, "bond_order": 0.46, "charge": -0.6, "hydrogen_bonds_accepted": 1, "angle_from_the_leaving_atom": 90}, {"atoms": "Si6–F9", "group": "F", "length_ang": 1.68, "bond_order": 0.53, "charge": -0.64, "hydrogen_bonds_accepted": 0, "angle_from_the_leaving_atom": 93}, {"atoms": "Si6–O10", "group": "OH", "length_ang": 1.68, "bond_order": 0.66, "charge": -0.83, "hydrogen_bonds_accepted": 1, "angle_from_the_leaving_atom": 121}]}, {"point": "saddle 4", "what": "Between the two ends of its descents, H20 moves from O11 to O5.", "unstable_mode_per_cm": "452i", "that_mode_mostly_changes": ["O11–H20", "O5–H20"], "free_energy_at_25_C_kJ_per_mol": {"ωB97M-V": 64.1, "PBE0-D3(BJ)": 63.0, "r²SCAN-D4": 54.5, "LC-ωPBE-D3(BJ)": 64.0, "ωB97M-V in C-PCM": 89.4}, "energy_without_thermal_terms_by_ωB97M-V_kJ_per_mol": -10.7, "centre": "Si6", "centre's_charge": 2.05, "centre's_neighbours": [{"atoms": "Si6–O5", "group": "OH(Si), which leaves", "length_ang": 1.87, "bond_order": 0.41, "charge": -0.91, "hydrogen_bonds_accepted": 0}, {"atoms": "Si6–F7", "group": "F", "length_ang": 1.658, "bond_order": 0.57, "charge": -0.62, "hydrogen_bonds_accepted": 0, "angle_from_the_leaving_atom": 179}, {"atoms": "Si6–F8", "group": "F", "length_ang": 1.615, "bond_order": 0.62, "charge": -0.59, "hydrogen_bonds_accepted": 0, "angle_from_the_leaving_atom": 87}, {"atoms": "Si6–F9", "group": "F", "length_ang": 1.622, "bond_order": 0.6, "charge": -0.58, "hydrogen_bonds_accepted": 0, "angle_from_the_leaving_atom": 87}, {"atoms": "Si6–O10", "group": "OH", "length_ang": 1.662, "bond_order": 0.69, "charge": -0.85, "hydrogen_bonds_accepted": 1, "angle_from_the_leaving_atom": 87}], "other_changing_bonds": [{"atoms": "O5–H20", "length_ang": 1.182, "bond_order": 0.43}, {"atoms": "O11–H20", "length_ang": 1.243, "bond_order": 0.38}]}, {"point": "intermediate 3", "what": "an adduct", "molecules": "Si₂H₃O₃F₅ + H₃O⁺ + 2 H₂O", "free_energy_at_25_C_kJ_per_mol": {"ωB97M-V": 63.7, "PBE0-D3(BJ)": 64.1, "r²SCAN-D4": 57.0, "LC-ωPBE-D3(BJ)": 66.0, "ωB97M-V in C-PCM": 85.1}, "energy_without_thermal_terms_by_ωB97M-V_kJ_per_mol": -14.9, "centre": "Si6", "centre's_charge": 2.06, "centre's_neighbours": [{"atoms": "Si6–O5", "group": "OH(Si), which leaves", "length_ang": 1.941, "bond_order": 0.35, "charge": -0.86, "hydrogen_bonds_accepted": 0}, {"atoms": "Si6–F7", "group": "F", "length_ang": 1.646, "bond_order": 0.58, "charge": -0.61, "hydrogen_bonds_accepted": 0, "angle_from_the_leaving_atom": 178}, {"atoms": "Si6–F8", "group": "F", "length_ang": 1.609, "bond_order": 0.62, "charge": -0.58, "hydrogen_bonds_accepted": 0, "angle_from_the_leaving_atom": 85}, {"atoms": "Si6–F9", "group": "F", "length_ang": 1.614, "bond_order": 0.61, "charge": -0.57, "hydrogen_bonds_accepted": 0, "angle_from_the_leaving_atom": 85}, {"atoms": "Si6–O10", "group": "OH", "length_ang": 1.653, "bond_order": 0.7, "charge": -0.85, "hydrogen_bonds_accepted": 1, "angle_from_the_leaving_atom": 86}]}, {"point": "saddle 5", "what": "Between the two ends of its descents, Si6–O5 breaks.", "unstable_mode_per_cm": "120i", "that_mode_mostly_changes": ["O5–Si6"], "free_energy_at_25_C_kJ_per_mol": {"ωB97M-V": 65.0, "PBE0-D3(BJ)": 67.7, "r²SCAN-D4": 62.5, "LC-ωPBE-D3(BJ)": 70.8, "ωB97M-V in C-PCM": 84.9}, "energy_without_thermal_terms_by_ωB97M-V_kJ_per_mol": -16.9, "centre": "Si6", "centre's_charge": 2.09, "centre's_neighbours": [{"atoms": "Si6–O5", "group": "OH(Si), which leaves", "length_ang": 2.198, "bond_order": 0.23, "charge": -0.86, "hydrogen_bonds_accepted": 0}, {"atoms": "Si6–F7", "group": "F", "length_ang": 1.594, "bond_order": 0.65, "charge": -0.57, "hydrogen_bonds_accepted": 0, "angle_from_the_leaving_atom": 81}, {"atoms": "Si6–F8", "group": "F", "length_ang": 1.621, "bond_order": 0.61, "charge": -0.6, "hydrogen_bonds_accepted": 0, "angle_from_the_leaving_atom": 177}, {"atoms": "Si6–F9", "group": "F", "length_ang": 1.598, "bond_order": 0.63, "charge": -0.56, "hydrogen_bonds_accepted": 0, "angle_from_the_leaving_atom": 80}, {"atoms": "Si6–O11", "group": "OH", "length_ang": 1.634, "bond_order": 0.73, "charge": -0.86, "hydrogen_bonds_accepted": 1, "angle_from_the_leaving_atom": 83}]}, "the products' complex"], "barrier_at_25_C_kJ_per_mol": {"ωB97M-V": 73.3, "PBE0-D3(BJ)": 71.9, "r²SCAN-D4": 64.4, "LC-ωPBE-D3(BJ)": 73.1, "ωB97M-V in C-PCM": 105.8}}, "a_third_path": {"mechanism": "associative: the centre takes a new group, and the bond breaks afterwards", "points": ["the reactants' complex", {"point": "saddle 6", "what": "Between the two ends of its descents, Si6–O11 forms, H17 moves from O11 to O10 and H18 moves from O11 to O13.", "unstable_mode_per_cm": "172i", "that_mode_mostly_changes": ["Si6–O11"], "free_energy_at_25_C_kJ_per_mol": {"ωB97M-V": 75.7, "PBE0-D3(BJ)": 76.1, "r²SCAN-D4": 71.4, "LC-ωPBE-D3(BJ)": 78.1, "ωB97M-V in C-PCM": 95.5}, "energy_without_thermal_terms_by_ωB97M-V_kJ_per_mol": -2.6, "centre": "Si6", "centre's_charge": 2.1, "centre's_neighbours": [{"atoms": "Si6–O5", "group": "O(Si), which leaves", "length_ang": 1.612, "bond_order": 0.69, "charge": -1.02, "hydrogen_bonds_accepted": 0}, {"atoms": "Si6–F7", "group": "F", "length_ang": 1.62, "bond_order": 0.61, "charge": -0.6, "hydrogen_bonds_accepted": 0, "angle_from_the_leaving_atom": 100}, {"atoms": "Si6–F8", "group": "F", "length_ang": 1.595, "bond_order": 0.65, "charge": -0.57, "hydrogen_bonds_accepted": 0, "angle_from_the_leaving_atom": 119}, {"atoms": "Si6–F9", "group": "F", "length_ang": 1.594, "bond_order": 0.65, "charge": -0.57, "hydrogen_bonds_accepted": 0, "angle_from_the_leaving_atom": 118}, {"atoms": "Si6–O11", "group": "OH₂", "length_ang": 2.202, "bond_order": 0.24, "charge": -0.67, "hydrogen_bonds_accepted": 1, "angle_from_the_leaving_atom": 82}], "other_changing_bonds": [{"atoms": "O10–H17", "length_ang": 1.041, "bond_order": 0.62}, {"atoms": "O11–H17", "length_ang": 1.516, "bond_order": 0.2}, {"atoms": "O11–H18", "length_ang": 1.037, "bond_order": 0.64}, {"atoms": "O13–H18", "length_ang": 1.509, "bond_order": 0.2}]}, "intermediate 2", "saddle 4", "intermediate 3", "saddle 5", "the products' complex"], "barrier_at_25_C_kJ_per_mol": {"ωB97M-V": 75.7, "PBE0-D3(BJ)": 76.1, "r²SCAN-D4": 71.4, "LC-ωPBE-D3(BJ)": 78.1, "ωB97M-V in C-PCM": 95.5}}, "net_reaction": {"about": "That bond's reaction with the neutral reagent, between separate molecules in the continuum with no explicit water, each at 1 mol/L but for water, which is pure. Against eight measured equilibria, ωB97M-V's net reactions are 28 kJ/mol (109%) too favourable for the four in which HF replaces a borate's OH, and 6 (47%) off on average for the rest.", "smiles": "O + O[Si](F)(F)O[Si](F)(F)F >> O[Si](F)(F)F + O[Si](O)(F)F", "free_energy_at_25_C_kJ_per_mol": {"ωB97M-V": -11.0, "PBE0-D3(BJ)": -10.4, "r²SCAN-D4": -10.7, "LC-ωPBE-D3(BJ)": -9.6, "CCSD(T)": -7.4, "ωB97M-V in C-PCM": -10.4}, "energy_without_thermal_terms_by_ωB97M-V_kJ_per_mol": 7.2}, "other_saddles_or_held_points": {"about": "These are the structures' own B3LYP-D4 energies, with no thermal terms, above the reactants' complex. None is on the paths above.", "list": [{"between": ["the products' complex", "intermediate 2"], "is_a_saddle": true, "energy_kJ_per_mol": 38.6, "changing_bonds_ang": ["O–Si 2.24", "O–H 1.06", "O–H 1.42"]}]}, "starts_in_the_search": 10552, "series": ["SiF₃ bound to another Si through O, in which what changes is the group that leaves", "SiF₃–OSi(OH)F₂ with each etchant"], "structures_ang": {"the separate cluster": ["O -0.432 1.867 -1.147", "Si -0.924 0.371 -0.871", "F -2.399 0.310 -0.282", "F -0.963 -0.514 -2.192", "O 0.076 -0.316 0.177", "Si 1.107 -0.892 1.232", "F 1.940 -2.084 0.618", "F 0.362 -1.435 2.514", "F 2.125 0.220 1.701", "H -0.892 2.473 -1.750"], "the reactants' complex": ["O 2.277 -0.214 -0.178", "Si 1.609 -0.373 1.258", "F 1.059 1.015 1.825", "F 2.721 -0.821 2.299", "O 0.396 -1.428 1.311", "Si -0.789 -2.429 0.976", "F -1.916 -2.439 2.082", "F -1.427 -2.215 -0.454", "F -0.210 -3.907 0.955", "O -2.038 0.191 0.885", "O 0.506 3.151 -0.269", "O -0.987 1.285 -1.190", "O 0.660 -0.459 -2.280", "H 1.734 -0.315 -1.009", "H -3.004 0.116 0.818", "H -1.879 0.718 1.685", "H -0.405 0.599 -1.644", "H 0.915 2.819 0.548", "H 1.250 3.374 -0.852", "H -0.372 2.037 -0.847", "H -1.424 0.850 -0.372", "H 0.308 -1.357 -2.398", "H 1.015 -0.199 -3.147"], "saddle 1": ["O -0.479 -1.617 -1.935", "Si 0.739 -1.900 -0.939", "F 0.262 -2.586 0.419", "F 1.692 -2.971 -1.630", "O 1.587 -0.600 -0.538", "Si 2.405 0.779 -0.601", "F 2.894 1.387 0.788", "F 3.837 0.274 -1.160", "F 2.074 1.840 -1.742", "O -2.496 -0.481 0.987", "O -0.395 0.143 2.305", "O 0.417 1.611 0.136", "O -1.780 0.613 -1.186", "H -1.035 -0.805 -1.798", "H -2.566 -1.445 0.855", "H -2.301 -0.040 0.068", "H 0.216 -0.588 2.498", "H -1.670 -0.297 1.576", "H 0.154 1.179 0.987", "H 0.438 2.565 0.318", "H -0.561 0.583 3.156", "H -2.389 1.167 -1.701", "H -1.044 1.190 -0.865"], "intermediate 1": ["O -1.056 -0.415 2.267", "Si -1.201 -1.676 1.260", "F -0.561 -2.984 1.903", "F -2.734 -2.037 1.030", "O -0.482 -1.275 -0.094", "Si 0.041 -1.553 -1.627", "F -0.539 -3.104 -1.708", "F -0.897 -1.068 -2.852", "F 1.568 -2.042 -1.834", "O 0.195 1.753 1.337", "O -1.013 2.066 -0.946", "O 0.745 0.180 -1.681", "O 2.391 0.779 0.340", "H -1.447 -0.401 3.156", "H 1.101 1.404 1.031", "H -0.327 1.955 0.486", "H -0.275 0.989 1.783", "H -1.946 1.793 -0.953", "H -0.989 2.946 -1.357", "H 1.460 0.363 -1.008", "H 0.071 0.903 -1.543", "H 3.125 1.399 0.192", "H 2.771 0.024 0.820"], "saddle 2": ["O -1.395 -0.617 -2.635", "Si 0.199 -0.612 -2.460", "F 0.661 -2.127 -2.611", "F 0.932 0.182 -3.628", "O 0.768 -0.111 -1.015", "Si 0.344 1.499 -0.167", "F -0.031 2.960 0.509", "F -0.299 1.933 -1.602", "F 1.930 1.700 0.068", "O 2.016 -1.670 0.348", "O -0.719 -1.797 1.215", "O -0.537 0.619 0.923", "O -1.831 1.684 2.902", "H -1.920 0.199 -2.623", "H 2.626 -1.219 0.960", "H 1.439 -0.878 -0.359", "H -0.658 -0.706 1.052", "H -1.318 -2.192 0.553", "H 0.178 -2.160 1.045", "H -1.022 1.098 1.676", "H 2.550 -2.293 -0.179", "H -1.306 2.319 3.417", "H -2.609 2.188 2.611"], "the products' complex": ["O 0.179 1.737 -1.436", "Si -0.612 2.431 -0.193", "F 0.199 3.694 0.340", "F -1.982 3.040 -0.744", "O -0.821 1.429 1.023", "Si 2.063 -0.034 1.973", "F 3.484 -0.622 2.355", "F 2.351 1.329 1.214", "F 1.318 0.324 3.325", "O -1.309 -1.165 0.955", "O -1.397 -1.994 -1.670", "O 1.266 -1.085 1.078", "O 0.872 -0.796 -1.591", "H 0.294 2.205 -2.281", "H -1.148 0.489 0.951", "H -1.520 -1.550 0.072", "H -1.886 -1.593 1.607", "H -1.378 -2.940 -1.894", "H -2.048 -1.593 -2.270", "H 0.258 -1.203 1.141", "H 1.193 -0.986 -0.667", "H -0.018 -1.303 -1.694", "H 0.642 0.185 -1.594"], "saddle 3": ["O 2.439 0.806 -0.023", "Si 1.734 0.020 -1.229", "F 1.134 1.042 -2.302", "F 2.875 -0.789 -1.992", "O 0.562 -0.976 -0.731", "Si -0.864 -1.619 -1.535", "F -2.274 -2.104 -2.276", "F -0.724 -3.012 -0.725", "F -0.124 -1.498 -2.978", "O -1.752 -0.343 -0.790", "O 0.415 -1.219 1.851", "O 0.735 2.537 1.164", "O -1.209 0.772 1.292", "H 1.898 1.470 0.480", "H -1.486 0.233 0.180", "H -2.709 -0.301 -0.966", "H 0.594 3.328 0.617", "H 0.054 -2.075 2.155", "H -0.291 -0.512 1.953", "H 0.561 -1.261 0.841", "H 0.983 2.871 2.043", "H -0.544 1.528 1.228", "H -2.005 1.101 1.744"], "intermediate 2": ["O 1.505 -0.964 -2.016", "Si 2.492 -1.162 -0.741", "F 4.013 -1.023 -1.193", "F 2.367 -2.650 -0.183", "O 2.132 -0.081 0.348", "Si 1.325 0.604 1.624", "F 2.002 1.925 2.285", "F 0.475 1.647 0.538", "F 2.092 -0.384 2.745", "O -0.178 0.028 2.106", "O -2.666 -0.196 -1.153", "O -2.497 0.547 1.348", "O -0.400 0.886 -1.768", "H 1.546 -1.531 -2.805", "H -0.103 1.275 -0.892", "H -1.507 0.355 1.655", "H -0.171 -0.642 2.808", "H -2.698 -1.163 -1.257", "H -3.439 0.150 -1.635", "H -2.654 1.509 1.394", "H -2.606 0.262 0.380", "H 0.269 0.172 -1.989", "H -1.299 0.435 -1.598"], "saddle 4": ["O 2.368 1.110 -0.268", "Si 1.548 0.249 -1.338", "F 0.751 1.171 -2.363", "F 2.593 -0.567 -2.211", "O 0.480 -0.754 -0.607", "Si -0.960 -1.689 -1.348", "F -2.223 -2.520 -2.029", "F -0.481 -2.959 -0.471", "F -0.245 -1.459 -2.785", "O -1.937 -0.538 -0.655", "O 0.665 -1.021 1.796", "O 0.678 1.824 1.720", "O -1.590 1.700 0.542", "H 1.872 1.512 0.491", "H -1.679 0.793 0.066", "H -2.892 -0.664 -0.787", "H 0.795 2.569 2.334", "H 1.386 -1.634 2.030", "H -0.149 -1.397 2.177", "H 0.572 -0.903 0.562", "H 0.754 1.006 2.249", "H -1.626 2.401 -0.135", "H -0.680 1.769 1.028"], "intermediate 3": ["O 2.327 1.185 -0.301", "Si 1.553 0.276 -1.360", "F 0.719 1.124 -2.414", "F 2.619 -0.541 -2.201", "O 0.499 -0.748 -0.612", "Si -1.015 -1.713 -1.350", "F -2.272 -2.547 -2.008", "F -0.535 -2.927 -0.409", "F -0.249 -1.533 -2.760", "O -1.936 -0.500 -0.711", "O 0.705 -1.000 1.879", "O 0.645 1.743 1.741", "O -1.577 1.750 0.514", "H 1.830 1.550 0.478", "H -1.670 0.853 0.035", "H -2.896 -0.595 -0.839", "H 0.764 2.391 2.455", "H 1.490 -1.504 2.153", "H -0.057 -1.467 2.264", "H 0.600 -0.881 0.433", "H 0.701 0.846 2.141", "H -1.568 2.452 -0.163", "H -0.676 1.786 1.034"], "saddle 5": ["O -1.648 0.763 -1.637", "Si -1.210 1.644 -0.379", "F -2.494 2.413 0.148", "F -0.148 2.768 -0.775", "O -0.529 0.809 0.853", "Si -1.407 -0.893 1.931", "F -0.839 -0.074 3.175", "F -2.127 -2.094 2.748", "F -2.713 -0.287 1.236", "O 2.092 1.012 0.932", "O -0.360 -1.749 1.016", "O 0.421 -0.534 -2.792", "O 1.625 -1.097 -0.566", "H -0.954 0.247 -2.128", "H 2.570 0.819 1.756", "H 2.462 1.844 0.593", "H 0.458 0.942 1.006", "H -0.354 -2.712 1.159", "H 0.856 -1.396 0.014", "H 0.900 0.035 -3.418", "H 0.206 -1.344 -3.287", "H 1.966 -0.264 -0.114", "H 1.225 -0.852 -1.472"], "saddle 6": ["O 0.002 0.321 2.037", "Si -1.223 -0.638 1.577", "F -0.821 -2.168 1.692", "F -2.475 -0.446 2.534", "O -1.588 -0.293 0.070", "Si -2.107 0.261 -1.352", "F -3.704 0.058 -1.169", "F -2.124 1.834 -1.616", "F -1.912 -0.677 -2.625", "O 1.032 2.007 0.220", "O 0.046 0.606 -1.663", "O 2.533 -1.203 1.104", "O 1.334 -1.558 -1.302", "H 0.235 0.451 2.973", "H 0.633 2.897 0.263", "H 0.707 1.484 1.011", "H 0.661 1.515 -0.618", "H 0.574 -0.280 -1.560", "H 0.255 0.954 -2.548", "H 3.419 -0.813 1.039", "H 1.788 -1.466 -0.423", "H 1.999 -0.534 1.564", "H 0.734 -2.315 -1.208"]}, "run_times": ["search by a learned potential (OrbMol-v2) plus a model of solvation, 2 runs (13 to 23 atoms): 310 to 1,357 s each on 16 vCPUs (AMD EPYC, Intel Xeon).", "convergence of saddles, with the descents to their ends, by B3LYP-D4 in C-PCM water, in PySCF, 7 runs (23 atoms): 303 to 1,360 s each on 8 vCPUs (AMD EPYC, Intel Xeon).", "relaxation of the lowest candidates by B3LYP-D4 in C-PCM water, in PySCF, 6 runs (23 atoms): 44 to 567 s each on 8 vCPUs (AMD EPYC, Intel Xeon).", "vibrations by B3LYP-D4 in C-PCM water, in PySCF, 11 runs (23 atoms): 562 to 1,069 s each on 16 vCPUs (AMD EPYC).", "def2-TZVPD single points in PySCF, in four functionals in SMD water, and in ωB97M-V also in C-PCM and a vacuum, 18 runs (3 to 23 atoms): 18 to 1,581 s each on 4 vCPUs (AMD EPYC, Intel Xeon).", "search by a learned potential (OrbMol-v2) plus a model of solvation, 4 runs (3 to 10 atoms): 10 to 264 s each on 4 vCPUs (AMD EPYC).", "relaxation of the lowest candidates by B3LYP-D4 in C-PCM water, in PySCF, 5 runs (3 to 13 atoms): 16 to 411 s each on 4 vCPUs (AMD EPYC).", "vibrations by B3LYP-D4 in C-PCM water, in PySCF, 5 runs (3 to 13 atoms): 7 to 162 s each on 4 vCPUs (AMD EPYC, Intel Xeon)."]}